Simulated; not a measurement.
{"formula": "PtGeBi", "space_group": "P2_13", "property": "Bader charges", "method": {"name": "r²SCAN, with Bader's analysis of the density", "program": "our DFT code", "known_error": "In our tests on over 100 crystals, our DFT code's and VASP's mean charges of an element differed by 0.01 e in the median, and by about 0.3 e at most, in perchlorates, where our DFT code's match a calculation with all the electrons."}, "notes": ["A Bader charge is not an oxidation state: in a salt it's usually smaller, and in an alloy it also counts how the atoms share the space.", "Our own script averages the atoms' charges, and gives any maximum of the density on a bond between two like atoms of a non-metal or metalloid to those atoms.", "Electrons between the atoms, as in an electride, count as an atom's unless the density has a maximum there.", "The values leave out spin–orbit coupling."], "values": {"mean_charges_e": {"Pt": -0.92, "Ge": 0.38, "Bi": 0.54}, "mean_basin_volumes_Å3": {"Pt": 23.2, "Ge": 17.5, "Bi": 24.8}}, "structure": {"cell": {"a": 6.401}, "sites": [["Pt", "4a", 0.028, 0.028, 0.028], ["Ge", "4a", 0.6238, 0.6238, 0.6238], ["Bi", "4a", 0.3708, 0.3708, 0.3708]], "relaxed_in": "r²SCAN", "starting_structure": "a calculated one from the Alexandria database"}, "ground_state": {"method": "r²SCAN", "program": "our DFT code", "energy_above_hull_meV_per_atom": 86, "magnetic_order": "none"}, "notes_on_the_results": {"notes": ["The remaining notes are on the crystal's structure and ground state.", "The crystal lies 86 meV per atom above another structure of this formula, one built by analogy with a form of PtSiTe, in space group Pbca."]}, "run_times": {"this_property": ["Our DFT code, r²SCAN single point with Bader charges (12 atoms, 432 k-points): 65 s on 4 vCPUs (Intel Xeon)."]}}